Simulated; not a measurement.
{"formula": "Al2VO5", "space_group": "Cmcm", "property": "band gap and magnetic moments under pressure", "method": {"name": "r²SCAN+U (U = 1 eV on V), from cells of slightly less and more volume with the shape and atoms relaxed, at 0 K", "program": "dft", "known_error": "In our tests of r²SCAN on nine mostly stiff crystals without moments, the gap's dE/d ln V was on average 1.0 eV from the measured one and its dE/dP 7 meV per GPa, though a soft crystal's error per GPa can be many times that, and those tests say nothing of a magnet's slopes."}, "notes": ["The remaining notes are on the crystal's structure and ground state.", "r²SCAN+U can choose the wrong magnetic order, or give one to a crystal that really has none.", "A U can give moments to a compound with one d electron that really has none, as it does the metal SrVO₃, and VO₂, whose ions really pair."], "caution": "Some of these results are doubtful; see the notes after them.", "values": {"gap_slope_with_pressure_meV_per_GPa": null, "gap_slope_with_log_volume_eV": null, "least_direct_gap_slope_with_log_volume_eV": null, "log_moment_slope_with_log_volume": null, "hydrostatic_bulk_modulus_GPa": null}, "structure": {"cell": {"a": 3.546, "b": 9.329, "c": 9.71}, "sites": [["Al", "8f", 0, 0.1411, 0.0552], ["V", "4c", 0, 0.8209, 0.25], ["O", "4c", 0, 0.2468, 0.25], ["O", "8f", 0, 0.0451, 0.6158], ["O", "8f", 0, 0.3122, 0.569]], "relaxed_in": "r²SCAN+U (U = 1 eV on V)", "starting_structure": "a calculated one from the Alexandria database"}, "ground_state": {"method": "r²SCAN+U", "program": "dft", "energy_above_hull_meV_per_atom": 41, "band_gap_eV": 0.69, "magnetic_order": "ferromagnetic", "kind_of_order_is_decided_in_this_method": false}, "notes_on_the_results": {"notes": ["Under pressure the cell's shape doesn't follow smoothly, so the numbers that follow may be far off, and don't count as results. With 2% less and more volume (steps of 0.02 in ln V), and the shape and atoms relaxed, in the same magnetic order, the pressure changes by +3.71 and −3.39 GPa, which is a bulk modulus of 178 GPa. Each 1% of volume changes a by 0.02%, b by 0.38% and c by 0.60%. The r²SCAN+U gap changes by +126 meV when squeezed and by −5 meV when stretched. Those make no single slope. The squeezed side alone gives a dE/d ln V of −6.31 eV and the stretched side −0.24, and neither counts as a result. The least direct gap changes by +196 meV when squeezed and by −34 meV when stretched. Those make no single slope. The squeezed side alone gives a dE/d ln V of −9.81 eV and the stretched side −1.69, and neither counts as a result. The integral of the spin density's size, which is 0.15 μB per atom, changes by −1.77% when squeezed and by +0.97% when stretched. Those make no single slope, as where the spin state changes. The squeezed side alone gives a d ln m/d ln V of 0.89 and the stretched side 0.48, and neither counts as a result.", "Its elastic constants didn't settle whether the structure is mechanically stable, and these results are for it with its symmetry kept.", "The remaining notes are on the crystal's structure and ground state.", "The magnetic order is undecided, since the lowest states are too close to rank with confidence.", "The gap depends on the order: in r²SCAN+U and on the same k-points, another state, with opposed spins and no net moment, has a gap that is 0.11 eV wider."]}, "run_times": {"this_property": ["r²SCAN+U relaxation in a fixed cell, 9 runs (16 atoms, 240 k-points, spin-polarised): from 15 s (1 step) to 57 s (6 steps) on 16 vCPUs (AMD EPYC), summing to 5.3 min.", "r²SCAN+U single point with band energies, 3 runs (16 atoms, 240 k-points, spin-polarised): from 11 s (bands at 46 k-points) to 17 s (bands at 57 k-points) on 16 vCPUs (AMD EPYC), summing to 41 s.", "Together these used 95 vCPU-minutes."]}}